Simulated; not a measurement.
{"formula": "Cs2Rb2Sb2O5", "space_group": "Cm", "property": "Mössbauer parameters", "of": {"nucleus": "121Sb"}, "method": {"name": "r²SCAN+rVV10", "program": "dft", "known_error": "In our tests its isomer shifts missed 16 measured ones by 0.5 mm/s on average, and its quadrupole couplings missed 83 measured ones of various elements, three of them Sb's, by 10% in the median."}, "notes": ["The parameters are for atoms at rest. Velocities are for the γ ray of 37.13 keV. The coupling is eQVzz, for the ground level's tabulated quadrupole moment Q of −543 mb (Stone, IAEA, INDC(NDS)-0833, 2021). A site's number counts its element's sites in the structure's order.", "The isomer shift is against InSb, from the density at the nucleus by a straight line that is fitted to the measured shifts of 16 sites. In our tests that line put InSb itself at +0.47 mm/s, and not at zero. How well it ranks similar crystals hasn't been tested.", "Spin–orbit coupling is left out, which can move the gradients at and beside Sb. In our tests it moved some heavy elements' by next to nothing, and Bi's in Bi₂Se₃ by over half.", "Where the asymmetry is near 1, the signs and Vzz's axis say little.", "The remaining notes are on the crystal's structure and ground state.", "The gap in r²SCAN+rVV10 is typically 20 to 30% too narrow, by our tests."], "structure": {"cell": {"a": 10.288, "b": 6.754, "c": 7.919, "beta": 98.64}, "sites": [["Cs", "2a", 0, 0, 0], ["Cs", "2a", 0.3271, 0, 0.3535], ["Rb", "2a", -0.0003, 0, 0.5105], ["Rb", "2a", 0.6593, 0, 0.6508], ["Sb", "2a", 0.3585, 0, 0.8433], ["Sb", "2a", 0.6574, 0, 0.1919], ["O", "2a", 0.5468, 0, 0.9611], ["O", "4b", 0.0834, 0.2827, 0.2993], ["O", "4b", 0.3773, 0.2193, 0.6962]], "relaxed_in": "r²SCAN+rVV10", "starting_structure": "a calculated one from the Open Quantum Materials Database"}, "values": {"sites": {"Sb1": {"isomer_shift_mm_per_s": 0.5, "quadrupole_coupling_mm_per_s": 14.22, "Vzz_1e21_V_per_m2": -32.4, "asymmetry": 0.83, "Vzz_axis": "at 55° to its shortest bond (to O)"}, "Sb2": {"isomer_shift_mm_per_s": 0.61, "quadrupole_coupling_mm_per_s": 14.48, "Vzz_1e21_V_per_m2": -33.0, "asymmetry": 0.81, "Vzz_axis": "at 55° to its shortest bond (to O)"}}, "mean_isomer_shift_mm_per_s": 0.55}, "ground_state": {"method": "r²SCAN+rVV10", "program": "dft", "energy_above_hull_meV_per_atom": 14, "magnetic_order": "none"}, "notes_on_the_results": {"notes": ["By Löwdin's projections, Sb1's valence shell holds 1.47 s and 2.15 p electrons, of which the p orbital along the axis of Vzz holds 0.94 electrons, and the two across it 0.60 each on average; Sb2's valence shell holds 1.45 s and 2.15 p electrons, of which the p orbital along the axis of Vzz holds 0.96 electrons, and the two across it 0.60 each on average. These counts move charge from anions to cations, so they compare only between sites with like neighbours, and to about 0.03 electron. In our tests such counts followed large changes of a gradient, but not always those of about 10%. In a few test crystals an s electron was worth about −19 mm/s of shift, and a p electron +1."]}, "run_times": {"this_property": ["r²SCAN+rVV10 single point with electric field gradients (11 atoms, 144 k-points): 20 s on 16 vCPUs (Intel Xeon).", "r²SCAN+rVV10 single point (11 atoms, 144 k-points): 19 s on 16 vCPUs (Intel Xeon).", "Together these used 10 vCPU-minutes."]}}